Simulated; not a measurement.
{"formula": "LaPd4B", "space_group": "P6/mmm", "property": "optical response and colour of a metal", "method": {"name": "r²SCAN", "program": "dft", "known_error": "In our tests on 21 metals, its reflectance near 633 nm missed the measured one by 4 percentage points in the median, but by 19 to 28 in copper, TiN and AuAl₂, and in an earlier test by 38 in VN."}, "notes": ["The spectrum is that of independent particles, without local fields or spin–orbit coupling. The free electrons' damping isn't calculated, but taken as 0.1 eV. The transitions between bands are smeared by 0.1 eV, and their lifetimes, which would smooth peaks and dips, are left out.", "A reflectance is a flat surface's at normal incidence, and the colour is that of its mirror reflection in daylight. They and ε are means over polarisations. The film is free-standing and has that mean ε, and the sunlight is AM1.5G. The sphere is far smaller than the wavelength, and a value for a range is a mean over photon energy. The dip is the lowest clear local minimum from 390 to 750 nm, and its place is only rough.", "r²SCAN misplaces the f levels of La, so the transitions from or to them are unreliable.", "The lowest plasmon is taken as the first energy at which ε₁ rises through zero with an ε₂ under 2, or under 5 if that zero is sharp. The strongest peak of energy loss can lie far higher. Over 8 eV ε₁ often grazes zero, so the plasmon can be many eV wide, and another zero could have counted. Its energy hasn't been tested against measurement."], "structure": {"cell": {"a": 5.479, "c": 7.64}, "sites": [["La", "1a", 0, 0, 0], ["La", "1b", 0, 0, 0.5], ["Pd", "2c", "1/3", "2/3", 0], ["Pd", "6i", 0.5, 0, 0.3034], ["B", "2d", "1/3", "2/3", 0.5]], "relaxed_in": "r²SCAN", "starting_structure": "a calculated one, made by putting other elements into a structure from the Materials Project or the Crystallography Open Database and relaxing it with the learned potential PET-OMat"}, "values": {"unscreened_plasma_energy_of_free_electrons_eV": 3.73, "least_unscreened_plasma_energy_over_polarisations_eV": 2.39, "polarisation_of_plasmon_and_onset": "along c", "lowest_plasmon_eV": 21.65, "interband_onset_eV": null, "reflectance_percent": {"450 nm": 52, "550 nm": 58, "633 nm": 55, "650 nm": 55}, "permittivity_at_633_nm": {"ε1": 1.1, "ε2": 23}, "dip_in_reflectance": {"wavelength_nm": 740, "reflectance_percent": 54}, "interband_ε2": {"0.5 eV": 51, "0.75 eV": 33, "1 eV": 30, "1.25 eV": 30, "1.5 eV": 24, "2 eV": 23, "3 eV": 13, "5 eV": 8.1}, "colour_CIELAB": {"L*": 80, "a*": -2, "b*": 4, "C*": 5}, "sunlight_absorbed_by_an_opaque_piece_percent": 42, "daylight_through_a_10_nm_film_percent": 21, "width_of_hyperbolic_range_eV": 0.0, "absorption_of_a_small_sphere_in_water_um2_per_um3": {"400 to 700 nm": 15, "700 to 1350 nm": 5.2}, "mean_interband_ε2_from_800_to_2500_nm": 32}, "ground_state": {"method": "r²SCAN", "program": "dft", "energy_above_hull_meV_per_atom": 0, "magnetic_order": "none"}, "notes_on_the_results": {"notes": ["The free electrons' plasma energy is 3.73 eV (2.4 across c and 5.5 along c). The plasmon is given for light polarised along c, where the crystal conducts best. That polarisation's ε₁ first rises through zero at 1.58 eV, but with an ε₂ of 24 that is too damped to count as a plasmon. The lowest zero that is sharp, or has little loss, is the plasmon at 21.65 eV.", "For light polarised along c, the ε₂ of the transitions between bands is already over 1 at 0.3 eV, the lowest energy that is looked at, so no onset is given. A clear window, in which it stays under 1 just above the plasmon, is looked for only where the plasmon lies under 5 eV.", "At 633 nm, by axis, ε is 5.5 + 21i across c and −7.8 + 27i along c. Depending on the polarisation, it reflects 51% across c and 64% along c, a contrast of 13 points.", "The absorption of a small sphere of it in water has no strong, clear peak between 0.5 and 5 eV, but rises to 59 μm² per μm³ by 5 eV. The sphere's plasmon needs ε₁ near −3.5 and a small ε₂.", "From 0.3 eV, the lowest energy that is looked at, to 1.57 eV, ε₁ is negative for one polarisation and positive for another, and that is the widest of several such stretches. But to count as hyperbolic it has to be larger in size than ε₂ in both, and no such range is 0.05 eV wide. Within that stretch it comes nearest at 0.68 eV, where ε is 11 + 45i across c and −59 + 27i along c."]}, "run_times": {"this_property": ["r²SCAN single point with independent-particle optics (12 atoms, 384 k-points, 213 bands, k·p interpolation between the k-points): 2.5 min on 4 vCPUs (AMD EPYC)."]}}